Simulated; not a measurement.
{"formula": "C10H8N2S", "space_group": "P-1", "property": "spin–orbit splittings at the band edges", "method": {"name": "r²SCAN with spin–orbit coupling", "program": "dft", "known_error": "In our tests on 11 semiconductors with no atom heavier than tellurium, r²SCAN's split-off energies were typically 5% under the measured ones (in Carrier and Wei, arXiv:cond-mat/0403409), while its gaps are usually too narrow, and its spin splittings have had only one test against measurement (Sakano et al., arXiv:1205.3005)."}, "notes": ["The bands, and so the gap, were made self-consistent with spin–orbit coupling, with no atom moved.", "The crystal has an inversion, which with time reversal keeps every level twofold, so no band's spins are split.", "Coordinates of k are in the reciprocal axes of the conventional cell.", "The remaining notes are on the crystal's structure and ground state.", "In a crystal of molecules, the gap in r²SCAN+rVV10 was typically 35 to 45% narrower than by G₀W₀ in our tests."], "values": {"r²SCAN_gap_without_the_coupling_eV": 3.22, "r²SCAN_gap_with_the_coupling_eV": 3.22, "valence_top_at": "near k = (0.46, −0.5, 0.33)", "conduction_bottom_at": "zone-boundary point k = (0, 0.5, 0)", "valence_spin_splitting_meV": 0, "valence_spin_splitting_coefficient_α_eV_Å": 0, "conduction_spin_splitting_meV": 0, "conduction_spin_splitting_coefficient_α_eV_Å": 0}, "structure": {"cell": {"a": 5.575, "b": 8.06, "c": 10.296, "alpha": 105.11, "beta": 105.92, "gamma": 97.87}, "sites": [["C", "2i", 0.0085, 0.4172, 0.2344], ["C", "2i", 0.0652, 0.7484, 0.5756], ["C", "2i", 0.1145, 0.9139, 0.1996], ["C", "2i", 0.1773, 0.8523, 0.0773], ["C", "2i", 0.2028, 0.4249, 0.3552], ["C", "2i", 0.2348, 0.6824, 0.7915], ["C", "2i", 0.2731, 0.765, 0.6937], ["C", "2i", 0.3862, 0.7734, 0.0852], ["C", "2i", 0.444, 0.8295, 0.3335], ["C", "2i", 0.4779, 0.2385, 0.7827], ["H", "2i", 0.0478, 0.0242, 0.8047], ["H", "2i", 0.0471, 0.4861, 0.1623], ["H", "2i", 0.0897, 0.8148, 0.4991], ["H", "2i", 0.0642, 0.8655, 0.9784], ["H", "2i", 0.3144, 0.2989, 0.7693], ["H", "2i", 0.3949, 0.5013, 0.3789], ["H", "2i", 0.4595, 0.842, 0.7091], ["H", "2i", 0.4505, 0.1781, 0.5634], ["N", "2i", 0.1694, 0.3436, 0.449], ["N", "2i", 0.2427, 0.9042, 0.3267], ["S", "2i", 0.4976, 0.699, 0.941]], "relaxed_in": "r²SCAN+rVV10", "starting_structure": "a measured one from the Crystallography Open Database"}, "ground_state": {"method": "r²SCAN+rVV10", "program": "dft", "energy_above_hull_meV_per_atom": 253, "magnetic_order": "none"}, "notes_on_the_results": {"notes": ["Without the coupling, neither edge is a threefold level that lies clear of the other bands, so no split-off energy is given."]}, "run_times": {"this_property": ["r²SCAN single point, 2 runs (42 atoms): 7 s (24 k-points) and 13 s (96 k-points) on 16 vCPUs (AMD EPYC).", "r²SCAN single point with band energies, 3 runs (42 atoms, 24 k-points): from 9 s (bands at 30 k-points) to 13 s (bands at 114 k-points) on 16 vCPUs (AMD EPYC), summing to 34 s.", "r²SCAN+SOC single point with band energies (42 atoms, 24 k-points, with a search for the band edges over many further k-points): 18 s on 16 vCPUs (AMD EPYC).", "Together these used 19 vCPU-minutes."]}}